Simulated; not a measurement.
{"formula": "Fr2CuBrCl6", "space_group": "I4/mmm", "property": "relaxed structure and formation energy", "method": {"name": "r²SCAN+rVV10", "program": "dft", "known_error": "On compounds with a large volume per atom in our tests, it missed measured formation enthalpies by 0.06 eV per atom and volumes by 1.7% on average."}, "notes": ["A learned potential took the relaxation's first steps, and DFT finished it. No distortion of lower symmetry was looked for, except any that an order of spins or orbitals brings, so the crystal may be unstable against one.", "The values with spin–orbit coupling rest on a further run, with no atom moved. All the others leave it out.", "The hull is built from a list of measured and predicted phases of these elements, in the same method. Most of those were relaxed by a learned potential and then loosely by DFT, which in a few left the potential's cell as it was.", "A label such as Cl1 counts that element's sites, in the structure's order.", "Our list of phases has no other structure of this formula, so none was compared.", "Nearly all the compounds of Fr from which the hull is built are copies of like elements' compounds, so a missing competing phase is likelier than usual.", "r²SCAN binds monovalent Cu in halides too weakly against divalent Cu and the metal, by 0.3 to 0.5 eV for each Cu atom in our tests against measurement. So it makes the real CuCl, CuBr and CuI unstable, and halides with less Cu too stable.", "Francium has no stable isotope, so this crystal is radioactive.", "r²SCAN+rVV10 puts Cu's and Ag's filled d levels too high, so such a compound's gap is typically 1 to 2 eV too narrow, and can close."], "values": {"formation_energy_eV_per_atom": -1.283, "energy_above_hull_meV_per_atom": 0, "band_gap_eV": 0.77, "gap_is_direct": true, "least_direct_gap_eV": 0.77, "density_g_per_cm3": 4.44, "volume_Å3_per_atom": 30.02, "magnetic_order": "none", "formation_energy_with_spin_orbit_eV_per_atom": -1.283, "band_gap_with_spin_orbit_eV": 0.69, "least_direct_gap_with_spin_orbit_eV": 0.69, "dimensions_of_bonding": 3, "is_polar": false, "nearest_neighbours_Å": {"Cu–Cl": 2.19, "Br–Cl": 2.39, "Fr–Cl": 3.78}, "neighbours": {"Fr": "12 Cl at 3.78 Å [distorted FrCl₁₂ cuboctahedron]", "Cu": "6 Cl (4 at 2.19 and 2 at 2.89 Å)", "Br": "2 Cl at 2.39 Å (180° apart)", "Cl1": "1 Br at 2.39 Å, 1 Cu at 2.89 Å (Br–Cl–Cu 180°) and 4 Fr at 3.78 Å", "Cl2": "1 Cu at 2.19 Å and 4 Fr at 3.78 Å"}, "lowest_mixture_of_other_formulas": [{"formula": "FrBrCl2", "space_group": "R-3m", "share_of_atoms": 0.4, "formation_energy_eV_per_atom": -1.308, "structure_is_by_analogy": true}, {"formula": "FrCuCl3", "space_group": "P6_122", "share_of_atoms": 0.375, "formation_energy_eV_per_atom": -1.452, "structure_is_by_analogy": true}, {"formula": "FrCl5", "space_group": "C2/m", "share_of_atoms": 0.15, "formation_energy_eV_per_atom": -0.95, "structure_is_by_analogy": true}, {"formula": "CuCl2", "space_group": "C2/m", "share_of_atoms": 0.075, "formation_energy_eV_per_atom": -0.804, "structure_is_from": "the Materials Project"}], "energy_above_that_mixture_meV_per_atom": -13}, "structure": {"cell": {"a": 7.545, "c": 10.549}, "sites": [["Fr", "4d", 0, 0.5, 0.25], ["Cu", "2a", 0, 0, 0], ["Br", "2b", 0, 0, 0.5], ["Cl", "4e", 0, 0, 0.2736], ["Cl", "8h", 0.205, 0.205, 0]], "relaxed_in": "r²SCAN+rVV10", "before_relaxation": {"source": "a guess, made by putting other elements into another crystal's structure, with its cell estimated from like compounds, by learned potentials and a fit to DFT's volumes", "space_group": "I4/mmm", "cell": {"a": 7.68, "c": 10.845}, "sites": [["Fr", "4d", 0, 0.5, 0.25], ["Cu", "2a", 0, 0, 0], ["Br", "2b", 0, 0, 0.5], ["Cl", "4e", 0, 0, 0.2757], ["Cl", "8h", 0.2028, 0.2028, 0]]}}, "notes_on_the_results": {"notes": ["The formation energy is relative to bcc Fr (a calculated form, as the solid has never been made), fcc Cu, solid Br₂ and Cl₂ molecules.", "The relaxed crystal is itself among the listed phases, one built by analogy with a form of Cs₂CuBrCl₆.", "No moments survive from a start with parallel spins.", "The band gap is direct, at the zone-boundary point k = (0.5, 0.5, 0.5). The conduction bands are as low at the zone-boundary point k = (0.5, 0.5, 0), to within 0.01 eV. Here k is in the reciprocal axes of the conventional cell."]}, "run_times": {"relaxation_and_ground_state": ["The learned potential PET-MAD, first guess at the structure, which DFT may not use (10 atoms): 12 s on 4 vCPUs (AMD EPYC).", "r²SCAN+rVV10 single point, 4 runs (10 atoms): from 32 s (5×5×5 k-mesh) to 67 s (3×3×3 k-mesh, spin-polarised) on 4 vCPUs (Intel Xeon), summing to 2.8 min.", "r²SCAN+rVV10 relaxation (10 atoms, 75 k-points, 5 steps): 27 s on 16 vCPUs (AMD EPYC).", "r²SCAN+rVV10 single point with band energies, 2 runs (10 atoms, 75 k-points): 8 s (bands at 47 k-points) and 23 s (bands at 61 k-points) on 16 vCPUs.", "r²SCAN+rVV10 single point with band energies (10 atoms, 75 k-points, bands at 10 k-points): 41 s on 4 vCPUs (Intel Xeon).", "r²SCAN+rVV10+SOC single point with band energies (10 atoms, 75 k-points, bands at 11 k-points): 64 s on 16 vCPUs (Intel Xeon).", "Together these used 47 vCPU-minutes."]}}